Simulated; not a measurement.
{"material": "NbIr on 4H-SiC(0001)", "family": "contacts to silicon carbide", "design": {"semiconductor": "4H-SiC", "face": "(0001)", "contact": "NbIr"}, "name": "NbIr on 4H-SiC(0001)", "semiconductor": "4H-SiC", "semiconductor_face": "(0001)", "contact": "NbIr", "contact_structure": "relaxed from COD 2310164", "contact_space_group": "P4/mmm", "spin": "none, so any magnetic order is left out", "terminating_element": null, "segregated_element": null, "method": "Periodic cells of alternating semiconductor and contact, each with two interfaces and its own orientation of the contact, which takes the strain. The learned potential PET-MAD chose each cell's endings and arrangement. Our DFT code then relaxed all but the semiconductor's middle in r²SCAN (PAW, 480 eV). The potential searched cell 1 twice, on slabs with 6 and with 12 Å of the contact, and the first structure was kept unless the second was over 0.02 J/m² lower by that potential. A barrier joins r²SCAN's Fermi level to the bulk's HSE06 band edges through the electrostatic potential in that middle, with spin–orbit coupling in the valence edge. It is the named face's, and the interface energy is the mean of that face's and the opposite one's. The interface energy is against the bulk semiconductor and the strained contact, whose strain energy is the learned potential's, at the chemical potentials given, which are in the middle of any range that is left free, and against the pure element for any added atoms. That with no reservoir has each cell at the potentials that favour it least, of those that the two crystals allow. A relaxation has settled once its forces are under 0.12 eV/Å and the next step promises under 0.03 eV, or once they are under 0.35 eV/Å and two steps have gained under 0.03 eV.", "check_against_measurements": {"summary": "This method failed its comparison with measurements on such contacts. Against 8 published barriers of cleanly laid or reacted contacts on bare 6H-SiC, it was 0.39 eV off (root mean square), and 0.18 eV too high on average. Seven more, on oxygen-covered 3C-SiC, were 0.71 eV too low. Over all 15, the difference between two contacts was 0.51 eV off, which is worse than the 0.41 eV of predicting none, and had the right sign in only 12 of 23 pairs that differ by 0.2 eV or more. Most compounds, and interface energies, are unchecked. The calculated gaps are 0.11 to 0.14 eV under the measured ones in Hara's thesis (Kyoto University). So these values are this method's, and aren't known to be a real contact's.", "properties": {}}, "notes": ["on this polar face the barrier is rough, as the potential's slope in the semiconductor's middle is followed in a straight line to the face", "every interface is clean and at 0 K; the search lets the outer 3 to 4 Å of each crystal mix, which for a reactive metal can take up most or all of the contact, as that may be only 11 Å thick", "the search is short and can miss the lowest arrangement, and the barriers have no image lowering or band bending", "the k-mesh is shifted to leave out the zone's centre, so states at a band's very edge aren't sampled; a negative barrier means that the Fermi level lies in the band, and its size is rough", "VASP supplied the band edges' small steps from the k-mesh to the true extrema, and the spin–orbit shift", "the search could add or remove outer atoms, so the element that meets the contact needn't be the one that usually ends this face"], "caution": "Some of these results are doubtful; see the notes after them.", "electron_barrier_eV": 1.22, "hole_barrier_eV": 1.91, "hse06_band_gap_eV": 3.14, "interface_energy_J_per_m2": 1.01, "interface_energy_with_no_reservoir_J_per_m2": 1.57, "values_are": "means over the cells", "cells_without_a_result": 0, "barrier_standard_error_eV": 0.58, "barrier_standard_error_is": "from these cells' scatter", "chemical_potentials_against_the_elements_eV": {"Si": -0.36, "C": -0.36, "Nb": -0.59, "Ir": -0.59}, "cells": [{"contact_face": "(101)", "contact_strains_percent": [-4.2, -6.9], "area_angstrom2": 24.6, "formula": "C24Ir12Nb11Si28", "electron_barrier_eV": 1.81, "hole_barrier_eV": 1.33, "interface_energy_J_per_m2": 0.48, "rough_electron_barrier_at_the_opposite_face_eV": 1.2, "k_mesh": [6, 6, 1], "largest_force_eV_per_angstrom": 0.07, "relaxation_settled": true, "thickest_mixed_layer_angstrom": 1.3, "contact_atoms": 23, "contact_atoms_over_3.6_angstrom_from_the_semiconductors": 12, "structure_from_the_learned_potential": {"lattice_angstrom": [[0.0, 5.327, 0.0], [-4.614, -2.664, 0.0], [0.2, -2.231, 37.387]], "species": ["Ir", "Ir", "Nb", "Nb", "Si", "Nb", "Ir", "Ir", "Si", "Si", "Si", "C", "C", "C", "Si", "Si", "Si", "C", "C", "C", "Si", "Si", "Si", "C", "C", "C", "Si", "Si", "Si", "C", "C", "C", "Si", "Si", "Si", "C", "C", "C", "Si", "Si", "Si", "C", "C", "C", "Si", "Si", "Si", "C", "C", "C", "Si", "Si", "Si", "C", "C", "C", "Si", "Si", "Si", "Nb", "Nb", "Ir", "Ir", "Ir", "Ir", "Nb", "Nb", "Nb", "Nb", "Ir", "Ir", "Nb", "Nb", "Ir", "Ir"], "cartesian_positions_angstrom": [[-2.525, 2.094, -14.797], [-0.205, 3.435, -14.467], [-0.059, 0.816, -13.845], [-2.399, -0.46, -13.845], [-1.95, 2.423, -12.596], [-4.282, 1.077, -11.869], [-3.351, -1.501, -11.264], [-1.436, 0.508, -11.262], [-2.816, 1.922, -9.784], [-1.473, 4.088, -9.719], [-0.27, 2.006, -9.72], [-3.072, 1.776, -7.892], [-0.007, 1.784, -7.862], [-1.533, 4.426, -7.861], [-3.081, -1.776, -7.248], [-1.539, 0.88, -7.249], [-4.606, 0.89, -7.232], [-1.54, 0.884, -5.357], [-3.078, -1.778, -5.356], [-4.608, 0.89, -5.348], [-4.614, -0.89, -4.722], [-1.538, 4.438, -4.722], [-3.074, 1.775, -4.719], [-4.614, -0.888, -2.836], [-1.538, 4.44, -2.836], [-3.076, 1.776, -2.836], [-3.076, 0.0, -2.205], [0.0, 0.0, -2.205], [-1.538, 2.664, -2.205], [-3.076, 0.0, -0.312], [0.0, 0.0, -0.312], [-1.538, 2.664, -0.312], [-4.614, -0.888, 0.312], [-1.538, 4.44, 0.312], [-3.076, 1.776, 0.312], [-4.614, -0.888, 2.199], [-1.538, 4.44, 2.199], [-3.076, 1.776, 2.199], [-1.538, 0.888, 2.83], [-3.076, -1.776, 2.83], [-4.614, 0.888, 2.83], [-1.538, 0.888, 4.724], [-3.077, -1.772, 4.724], [-4.613, 0.889, 4.725], [-4.618, -0.887, 5.356], [-1.537, 4.438, 5.353], [-3.073, 1.78, 5.347], [-0.008, 1.777, 7.247], [-1.536, 4.439, 7.241], [-3.07, 1.783, 7.23], [0.007, 5.321, 7.875], [-3.076, 0.009, 7.855], [-1.544, 2.67, 7.895], [0.02, -0.013, 9.766], [-3.077, 0.017, 9.724], [-1.542, 2.682, 9.822], [-3.055, 1.758, 10.479], [-4.601, -0.89, 10.39], [-1.548, -0.843, 10.437], [-2.025, 2.694, 13.307], [-4.323, 1.398, 13.395], [-4.184, -1.142, 12.732], [-1.83, 0.093, 12.656], [-2.714, 2.302, 15.856], [-0.408, 3.638, 15.916], [-0.348, 1.027, 15.254], [-2.629, -0.333, 15.217], [-3.809, 1.668, 18.38], [-1.502, 2.998, 18.38], [-3.858, -1.028, 17.687], [-1.562, 0.31, 17.688], [-3.51, -0.822, 20.275], [-1.191, 0.514, 20.288], [-3.441, 1.914, 21.01], [-1.108, 3.199, 21.012]]}, "structure_relaxed_in_r2scan": {"lattice_angstrom": [[0.0, 5.327, 0.0], [-4.614, -2.664, 0.0], [0.462, -2.048, 37.179]], "species": ["Ir", "Ir", "Nb", "Nb", "Si", "Nb", "Ir", "Ir", "Si", "Si", "Si", "C", "C", "C", "Si", "Si", "Si", "C", "C", "C", "Si", "Si", "Si", "C", "C", "C", "Si", "Si", "Si", "C", "C", "C", "Si", "Si", "Si", "C", "C", "C", "Si", "Si", "Si", "C", "C", "C", "Si", "Si", "Si", "C", "C", "C", "Si", "Si", "Si", "C", "C", "C", "Si", "Si", "Si", "Nb", "Nb", "Ir", "Ir", "Ir", "Ir", "Nb", "Nb", "Nb", "Nb", "Ir", "Ir", "Nb", "Nb", "Ir", "Ir"], "cartesian_positions_angstrom": [[-2.59, 2.06, -14.771], [-0.278, 3.396, -14.411], [-0.08, 0.782, -13.762], [-2.443, -0.457, -13.774], [-1.961, 2.422, -12.596], [-4.256, 1.091, -11.826], [-3.368, -1.495, -11.262], [-1.442, 0.497, -11.262], [-2.826, 1.921, -9.778], [-1.49, 4.084, -9.717], [-0.287, 1.994, -9.717], [-3.078, 1.777, -7.888], [-0.013, 1.785, -7.862], [-1.536, 4.426, -7.863], [-3.084, -1.777, -7.249], [-1.546, 0.883, -7.249], [-4.611, 0.89, -7.23], [-1.542, 0.885, -5.353], [-3.079, -1.776, -5.353], [-4.61, 0.889, -5.343], [-4.616, -0.891, -4.723], [-1.54, 4.439, -4.723], [-3.076, 1.776, -4.72], [-4.614, -0.888, -2.836], [-1.538, 4.44, -2.836], [-3.076, 1.776, -2.836], [-3.076, 0.0, -2.205], [0.0, 0.0, -2.205], [-1.538, 2.664, -2.205], [-3.076, 0.0, -0.312], [0.0, 0.0, -0.312], [-1.538, 2.664, -0.312], [-4.614, -0.888, 0.312], [-1.538, 4.44, 0.312], [-3.076, 1.776, 0.312], [-4.614, -0.888, 2.199], [-1.538, 4.44, 2.199], [-3.076, 1.776, 2.199], [-1.538, 0.888, 2.83], [-3.076, -1.776, 2.83], [-4.614, 0.888, 2.83], [-1.538, 0.886, 4.72], [-3.075, -1.774, 4.721], [-4.612, 0.886, 4.722], [-4.616, -0.89, 5.35], [-1.535, 4.438, 5.348], [-3.073, 1.778, 5.344], [-0.004, 1.776, 7.238], [-1.534, 4.44, 7.233], [-3.07, 1.781, 7.225], [0.009, 5.322, 7.866], [-3.073, 0.008, 7.851], [-1.541, 2.668, 7.881], [0.011, -0.015, 9.758], [-3.08, 0.007, 9.726], [-1.54, 2.668, 9.802], [-3.068, 1.755, 10.458], [-4.601, -0.892, 10.389], [-1.542, -0.863, 10.408], [-2.069, 2.632, 13.21], [-4.41, 1.418, 13.36], [-4.275, -1.193, 12.723], [-1.954, 0.037, 12.619], [-2.971, 2.196, 15.777], [-0.659, 3.531, 15.858], [-0.632, 0.93, 15.172], [-2.882, -0.462, 15.139], [-3.999, 1.583, 18.331], [-1.704, 2.936, 18.328], [-4.127, -1.159, 17.584], [-1.842, 0.2, 17.6], [-3.345, -0.694, 20.085], [-1.024, 0.652, 20.103], [-3.237, 2.113, 20.876], [-0.858, 3.333, 20.87]]}}, {"contact_face": "(100)", "contact_strains_percent": [-0.7, -6.9], "area_angstrom2": 41.0, "formula": "C45Ir20Nb21Si50", "electron_barrier_eV": 0.64, "hole_barrier_eV": 2.5, "interface_energy_J_per_m2": 1.55, "rough_electron_barrier_at_the_opposite_face_eV": 1.38, "k_mesh": [6, 4, 1], "largest_force_eV_per_angstrom": 0.066, "relaxation_settled": true, "thickest_mixed_layer_angstrom": 0.0, "contact_atoms": 41, "contact_atoms_over_3.6_angstrom_from_the_semiconductors": 28, "structure_from_the_learned_potential": {"lattice_angstrom": [[0.0, 5.327, 0.0], [-7.689, -2.664, 0.0], [-2.151, -0.072, 40.175]], "species": ["Ir", "Ir", "Ir", "Ir", "Nb", "Nb", "Nb", "Nb", "Ir", "Ir", "Ir", "Ir", "Si", "Si", "Si", "Si", "Si", "C", "C", "C", "C", "C", "Si", "Si", "Si", "Si", "Si", "C", "C", "C", "C", "C", "Si", "Si", "Si", "Si", "Si", "C", "C", "C", "C", "C", "Si", "Si", "Si", "Si", "Si", "C", "C", "C", "C", "C", "Si", "Si", "Si", "Si", "Si", "C", "C", "C", "C", "C", "Si", "Si", "Si", "Si", "Si", "C", "C", "C", "C", "C", "Si", "Si", "Si", "Si", "Si", "C", "C", "C", "C", "C", "Si", "Si", "Si", "Si", "Si", "C", "C", "C", "C", "C", "Si", "Si", "Si", "Si", "Si", "C", "C", "C", "C", "C", "Si", "Si", "Si", "Si", "Si", "Nb", "Nb", "Nb", "Nb", "Nb", "Ir", "Ir", "Ir", "Ir", "Nb", "Nb", "Nb", "Nb", "Ir", "Ir", "Ir", "Ir", "Nb", "Nb", "Nb", "Nb", "Ir", "Ir", "Ir", "Ir", "Nb", "Nb", "Nb", "Nb"], "cartesian_positions_angstrom": [[-2.925, 1.395, -16.768], [-2.888, 4.055, -16.783], [-6.632, 1.406, -16.77], [-6.593, -1.249, -16.733], [-0.904, 2.75, -15.453], [-0.935, 0.03, -15.442], [-4.789, 2.761, -15.21], [-4.713, 0.085, -15.137], [-2.873, 3.86, -13.797], [-7.048, -1.118, -13.743], [-6.549, 1.538, -13.703], [-2.309, 1.23, -13.547], [-4.455, 2.347, -12.49], [-1.11, 2.889, -12.366], [-0.412, 0.031, -12.294], [-5.82, -0.027, -12.114], [-3.516, -0.074, -12.073], [-4.604, 2.642, -10.508], [-1.478, 2.693, -10.444], [-0.056, 0.03, -10.414], [-6.158, -0.008, -10.3], [-3.089, -0.036, -10.286], [-3.05, 1.783, -9.821], [-6.165, 1.796, -9.818], [-0.007, 1.782, -9.745], [-1.539, 4.433, -9.735], [-4.624, -0.928, -9.721], [-3.07, 1.787, -7.913], [-6.153, 1.789, -7.91], [-0.007, 1.773, -7.865], [-1.535, 4.433, -7.859], [-4.62, -0.913, -7.852], [-4.612, 0.89, -7.268], [-1.545, 0.888, -7.242], [-7.682, 0.889, -7.243], [-3.073, 3.544, -7.231], [-6.16, -1.782, -7.229], [-1.542, 0.889, -5.351], [-6.155, -1.78, -5.343], [-7.684, 0.888, -5.351], [-3.073, 3.548, -5.344], [-4.612, 0.889, -5.366], [-7.692, -0.888, -4.722], [-4.614, -0.888, -4.726], [-6.149, 1.773, -4.722], [-1.535, 4.439, -4.723], [-3.078, 1.774, -4.722], [-7.69, -0.888, -2.836], [-4.614, -0.888, -2.836], [-6.152, 1.776, -2.836], [-1.538, 4.44, -2.836], [-3.076, 1.776, -2.836], [-6.152, 0.0, -2.205], [-3.076, 0.0, -2.205], [-4.614, 2.664, -2.205], [0.0, 0.0, -2.205], [-1.538, 2.664, -2.205], [-6.152, 0.0, -0.312], [-3.076, 0.0, -0.312], [-4.614, 2.664, -0.312], [0.0, 0.0, -0.312], [-1.538, 2.664, -0.312], [-7.69, -0.888, 0.312], [-4.614, -0.888, 0.312], [-6.152, 1.776, 0.312], [-1.538, 4.44, 0.312], [-3.076, 1.776, 0.312], [-7.69, -0.888, 2.199], [-4.614, -0.888, 2.199], [-6.152, 1.776, 2.199], [-1.538, 4.44, 2.199], [-3.076, 1.776, 2.199], [-1.538, 0.888, 2.83], [-6.152, -1.776, 2.83], [-7.69, 0.888, 2.83], [-3.076, 3.552, 2.83], [-4.614, 0.888, 2.83], [-1.536, 0.891, 4.734], [-6.155, -1.778, 4.733], [-7.685, 0.886, 4.733], [-3.075, 3.556, 4.728], [-4.614, 0.891, 4.734], [-7.689, -0.888, 5.353], [-4.618, -0.889, 5.34], [-6.151, 1.776, 5.353], [-1.532, 4.439, 5.34], [-3.075, 1.783, 5.341], [-1.529, 4.438, 7.237], [-4.62, -0.89, 7.236], [-3.074, 1.788, 7.24], [-7.688, -0.888, 7.264], [-6.15, 1.776, 7.264], [-3.075, 0.001, 7.816], [-6.145, -0.002, 7.878], [-7.693, 2.662, 7.879], [-4.611, 2.67, 7.877], [-1.539, 2.67, 7.877], [-3.078, -0.002, 9.68], [-4.608, 2.673, 9.791], [-1.548, 2.674, 9.791], [-6.14, -0.002, 9.798], [-0.016, 5.325, 9.798], [-3.076, 1.715, 10.356], [-7.687, -0.886, 10.379], [-6.156, 1.777, 10.38], [-1.592, 4.478, 10.403], [-4.563, -0.851, 10.403], [-1.589, 2.669, 12.322], [-4.562, 2.665, 12.322], [-7.68, 2.659, 12.42], [-6.159, -0.005, 12.422], [-3.072, -0.004, 12.794], [-1.028, 4.01, 14.456], [-1.001, 1.342, 14.455], [-5.108, -1.319, 14.457], [-5.132, 1.338, 14.458], [-3.066, 2.664, 15.637], [-3.065, 0.004, 15.766], [-6.923, 0.009, 15.986], [-6.901, 2.673, 15.989], [-1.202, 1.336, 17.405], [-4.933, 1.336, 17.404], [-1.2, 3.989, 17.406], [-4.931, -1.336, 17.404], [-3.07, 2.664, 18.888], [-6.914, 2.661, 18.898], [-3.064, -0.0, 18.918], [-6.905, -0.003, 18.902], [-1.146, 1.332, 20.397], [-4.984, 1.329, 20.396], [-1.145, 3.99, 20.391], [-4.99, -1.334, 20.399], [-3.061, 2.663, 21.876], [-6.918, 2.664, 21.85], [-3.059, 0.001, 21.89], [-6.91, -0.001, 21.884]]}, "structure_relaxed_in_r2scan": {"lattice_angstrom": [[0.0, 5.327, 0.0], [-7.689, -2.664, 0.0], [-2.165, -0.075, 40.118]], "species": ["Ir", "Ir", "Ir", "Ir", "Nb", "Nb", "Nb", "Nb", "Ir", "Ir", "Ir", "Ir", "Si", "Si", "Si", "Si", "Si", "C", "C", "C", "C", "C", "Si", "Si", "Si", "Si", "Si", "C", "C", "C", "C", "C", "Si", "Si", "Si", "Si", "Si", "C", "C", "C", "C", "C", "Si", "Si", "Si", "Si", "Si", "C", "C", "C", "C", "C", "Si", "Si", "Si", "Si", "Si", "C", "C", "C", "C", "C", "Si", "Si", "Si", "Si", "Si", "C", "C", "C", "C", "C", "Si", "Si", "Si", "Si", "Si", "C", "C", "C", "C", "C", "Si", "Si", "Si", "Si", "Si", "C", "C", "C", "C", "C", "Si", "Si", "Si", "Si", "Si", "C", "C", "C", "C", "C", "Si", "Si", "Si", "Si", "Si", "Nb", "Nb", "Nb", "Nb", "Nb", "Ir", "Ir", "Ir", "Ir", "Nb", "Nb", "Nb", "Nb", "Ir", "Ir", "Ir", "Ir", "Nb", "Nb", "Nb", "Nb", "Ir", "Ir", "Ir", "Ir", "Nb", "Nb", "Nb", "Nb"], "cartesian_positions_angstrom": [[-2.898, 1.392, -16.785], [-2.856, 4.056, -16.794], [-6.645, 1.411, -16.8], [-6.601, -1.248, -16.764], [-0.889, 2.733, -15.466], [-0.937, 0.026, -15.417], [-4.778, 2.752, -15.248], [-4.722, 0.07, -15.127], [-2.861, 3.887, -13.782], [-7.041, -1.117, -13.728], [-6.531, 1.547, -13.707], [-2.337, 1.259, -13.587], [-4.45, 2.344, -12.486], [-1.142, 2.872, -12.358], [-0.39, 0.024, -12.299], [-5.814, -0.024, -12.126], [-3.486, -0.038, -12.072], [-4.602, 2.648, -10.503], [-1.478, 2.693, -10.44], [-0.06, 0.025, -10.412], [-6.15, -0.008, -10.301], [-3.087, -0.03, -10.275], [-3.053, 1.786, -9.817], [-6.162, 1.792, -9.822], [-0.004, 1.783, -9.754], [-1.539, 4.433, -9.731], [-4.62, -0.923, -9.721], [-3.069, 1.79, -7.903], [-6.156, 1.791, -7.906], [-0.004, 1.772, -7.865], [-1.536, 4.434, -7.852], [-4.619, -0.911, -7.847], [-4.614, 0.892, -7.272], [-1.542, 0.89, -7.246], [-7.684, 0.888, -7.247], [-3.074, 3.546, -7.231], [-6.16, -1.781, -7.233], [-1.542, 0.888, -5.348], [-6.156, -1.779, -5.341], [-7.685, 0.888, -5.349], [-3.074, 3.548, -5.34], [-4.614, 0.89, -5.364], [-7.692, -0.888, -4.726], [-4.615, -0.888, -4.73], [-6.15, 1.774, -4.727], [-1.537, 4.439, -4.727], [-3.078, 1.774, -4.726], [-7.69, -0.888, -2.836], [-4.614, -0.888, -2.836], [-6.152, 1.776, -2.836], [-1.538, 4.44, -2.836], [-3.076, 1.776, -2.836], [-6.152, 0.0, -2.205], [-3.076, 0.0, -2.205], [-4.614, 2.664, -2.205], [0.0, 0.0, -2.205], [-1.538, 2.664, -2.205], [-6.152, 0.0, -0.312], [-3.076, 0.0, -0.312], [-4.614, 2.664, -0.312], [0.0, 0.0, -0.312], [-1.538, 2.664, -0.312], [-7.69, -0.888, 0.312], [-4.614, -0.888, 0.312], [-6.152, 1.776, 0.312], [-1.538, 4.44, 0.312], [-3.076, 1.776, 0.312], [-7.69, -0.888, 2.199], [-4.614, -0.888, 2.199], [-6.152, 1.776, 2.199], [-1.538, 4.44, 2.199], [-3.076, 1.776, 2.199], [-1.538, 0.888, 2.83], [-6.152, -1.776, 2.83], [-7.69, 0.888, 2.83], [-3.076, 3.552, 2.83], [-4.614, 0.888, 2.83], [-1.536, 0.889, 4.732], [-6.155, -1.779, 4.73], [-7.684, 0.885, 4.73], [-3.075, 3.557, 4.724], [-4.613, 0.889, 4.732], [-7.689, -0.889, 5.357], [-4.619, -0.891, 5.342], [-6.15, 1.775, 5.357], [-1.53, 4.436, 5.342], [-3.075, 1.785, 5.344], [-1.528, 4.434, 7.232], [-4.62, -0.894, 7.232], [-3.074, 1.788, 7.234], [-7.689, -0.889, 7.265], [-6.149, 1.775, 7.264], [-3.074, -0.0, 7.809], [-6.143, -0.004, 7.884], [-7.694, 2.66, 7.883], [-4.608, 2.668, 7.887], [-1.54, 2.668, 7.887], [-3.073, -0.002, 9.646], [-4.601, 2.672, 9.8], [-1.546, 2.672, 9.799], [-6.131, -0.003, 9.794], [-0.015, 5.325, 9.793], [-3.073, 1.697, 10.372], [-7.678, -0.888, 10.395], [-6.159, 1.776, 10.396], [-1.608, 4.488, 10.429], [-4.538, -0.84, 10.43], [-1.581, 2.644, 12.32], [-4.564, 2.648, 12.319], [-7.71, 2.666, 12.421], [-6.125, 0.002, 12.419], [-3.074, -0.059, 12.848], [-1.045, 3.996, 14.461], [-1.068, 1.327, 14.486], [-5.088, -1.329, 14.466], [-5.078, 1.328, 14.479], [-3.071, 2.668, 15.725], [-3.069, 0.004, 15.771], [-6.917, 0.004, 15.956], [-6.91, 2.667, 15.953], [-1.182, 1.336, 17.4], [-4.959, 1.339, 17.407], [-1.177, 3.993, 17.407], [-4.958, -1.327, 17.406], [-3.073, 2.668, 18.875], [-6.906, 2.669, 18.87], [-3.062, 0.002, 18.884], [-6.921, 0.004, 18.89], [-1.149, 1.343, 20.359], [-4.992, 1.331, 20.354], [-1.142, 4.004, 20.358], [-4.994, -1.325, 20.354], [-3.075, 2.675, 21.806], [-6.913, 2.667, 21.776], [-3.06, 0.017, 21.843], [-6.918, 0.001, 21.856]]}}], "notes_on_the_results": {"notes": ["the search could add or remove atoms at the chemical potentials given, as if from a reservoir, and the interface energy includes what that gained; had the two crystals been their only source, with pure elements left over, the same cells would give 1.57 J/m², or less if those elements reacted in turn", "in cell 1 the thin contact has sheared, changed its structure or lost its order, as most atoms in its middle have left its crystal's sites, and the interface energy includes what that gained"]}, "run_times": ["structure search with the learned potential PET-MAD, 4 runs (75 to 202 atoms): 400 to 1,185 s each on 16 vCPUs (AMD EPYC).", "r²SCAN relaxation in our DFT code, 2 runs (75 to 136 atoms): 132 to 142 s each on 16 vCPUs (AMD EPYC).", "r²SCAN single point in our DFT code (75 atoms): 130 s on 16 vCPUs (AMD EPYC).", "r²SCAN single point in our DFT code (136 atoms): 116 s on 16 vCPUs (AMD EPYC).", "structure search with the learned potential PET-MAD (74 atoms): 926 s on 16 vCPUs (AMD EPYC)."]}